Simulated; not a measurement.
{"formula": "Cd2SeS", "space_group": "P-4m2", "property": "point defect", "of": {"defect": "Se vacancy"}, "method": {"name": "HSE06 supercell at one k-point, with the atoms held where r²SCAN+rVV10 left them after a search in PBEsol, and corrected for its size", "program": "VASP 6.6.1, with our DFT code for the band gap and the permittivities, and pydefect 0.10.1 for the correction", "known_error": "Seven anion vacancies' levels were 0.5 eV from measured ones on average."}, "notes": ["Charges from +2 to 0 were calculated, in a supercell of 48 atoms whose images lie 11.2 Å apart. There, at one mean-value k-point, away from Γ, VASP relaxed seven defect structures with PBEsol, and then, with r²SCAN+rVV10, the best at each charge that the defect held. A relaxation stops, often at its first step in the second functional, once it is predicted to gain under 4 meV more in the first or 8 meV in the second, and that gain is counted. One that runs out of steps may have up to 50 meV left. The size correction (after Kumagai and Oba) uses a static permittivity of 9.4.", "The remaining notes are on the crystal's structure and ground state.", "The gap in r²SCAN+rVV10 is typically 20 to 30% too narrow, by our tests."], "caution": "Some of these results are doubtful; see the notes after them.", "values": {"host_band_gap_eV": 1.76, "stable_charges": [2, 0], "further_charges_may_be_stable": true, "transition_levels": [{"charges": "+2/0", "above_valence_band_eV": 1.17, "below_conduction_band_eV": 0.59}]}, "structure": {"cell": {"a": 4.226, "c": 5.973}, "sites": [["Cd", "2g", 0, 0.5, 0.2621], ["Se", "1a", 0, 0, 0], ["S", "1c", 0.5, 0.5, 0.5]], "relaxed_in": "r²SCAN+rVV10", "starting_structure": "a calculated one from the Open Quantum Materials Database"}, "ground_state": {"method": "r²SCAN+rVV10", "program": "our DFT code", "energy_above_hull_meV_per_atom": 7, "magnetic_order": "none"}, "notes_on_the_results": {"notes": ["VASP then ran HSE06 on three of the defect's structures and on the perfect cell, with the atoms held. Those are the states that were stable in r²SCAN or might become so, and the hybrid hasn't tested any other charge. The valence-band top is the perfect cell's highest level, moved by r²SCAN's step from its k-point to the true top, and the gap of 1.8 eV is HSE06's by our DFT code.", "As the Fermi level rises through the gap, the defect's charge goes from +2 to 0. (+2/0) lies 1.17 eV above the valence-band top and 0.59 eV below the conduction-band bottom. It takes more than one electron at once (negative U), and there the charge +1 lies 0.45 eV higher. No negative state was found to be stable in the gap.", "Counting from the valence-band top, the study from r²SCAN+rVV10's energies, in the same gap, has (+2/0) at 0.91 eV.", "At a charge of +2, its 4 nearest Cd (at first 2.63 Å away) move about 0.55 Å outwards. At a charge of 0, its 4 nearest Cd (at first 2.63 Å away) move by up to 0.5 Å outwards and 0.7 Å inwards.", "No run was made at a negative charge, since the search stops where PBEsol shows no level of the defect's own for more electrons, so such a state isn't ruled out."]}, "run_times": {"this_property": ["Our DFT code, r²SCAN single point, 2 runs (4 atoms): 4 s (96 k-points) and 8 s (392 k-points) on 4 vCPUs (AMD EPYC).", "Our DFT code, r²SCAN single point with band energies, 2 runs (4 atoms, 96 k-points): 6 s (bands at 3 k-points) and 7 s (bands at 78 k-points) on 4 vCPUs (AMD EPYC).", "Our DFT code, HSE06 single point with band energies (4 atoms, 245 k-points, bands at 1 k-point): 75 s on 16 vCPUs (Intel Xeon).", "Our DFT code, r²SCAN single point with band energies (4 atoms, 245 k-points, bands at 4 k-points): 10 s on 4 vCPUs (Intel Xeon).", "Our DFT code, r²SCAN DFPT Γ-point phonons, permittivity and Born charges with their ground state (4 atoms, 216 k-points, 1,000-point k-mesh for the density and further k-points of its own for the field's response): 3.3 min on 4 vCPUs (Intel Xeon).", "pydefect, finite-size charge corrections, 8 runs: 2 s each on 4 vCPUs (AMD EPYC), summing to 16 s.", "Its runs, timed or not, include those on the perfect crystal, and the semilocal search for the defect's structures."]}}